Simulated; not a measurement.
{"formula": "La2NiBi", "space_group": "Pnma", "property": "electron–phonon coupling and superconductivity", "method": {"name": "An attempt at harmonic phonons and their coupling to the electrons by linear response in r²SCAN, without spin–orbit coupling, and then at the isotropic Eliashberg equations, with an assumed μ* of 0.13, the conventional value (arXiv:cond-mat/9604124), which we take at the phonons' root mean square energy", "program": "dft", "known_error": "In our tests on 39 superconductors it gave 0.3 to 5.5 times the measured transition temperature, and typically 1.3 times, on 20 its λ was typically 1.5 times the value inferred from experiment, and a few metals that hardly superconduct, or don't, got transitions of up to 12 K."}, "notes": ["In our test, V and two compounds of Ni got three to five times their measured transitions, and other crystals that are rich in V, Cr or Ni may too.", "The second relaxation and the linear response have no dispersion forces."], "caution": "The crystal's structure or ground state is in some doubt; see the notes after the results.", "structure": {"cell": {"a": 8.366, "b": 4.616, "c": 11.891}, "sites": [["La", "4c", 0.0392, 0.25, 0.1973], ["La", "4c", 0.2757, 0.25, 0.9494], ["Ni", "4c", 0.4445, 0.25, 0.5168], ["Bi", "4c", 0.1674, 0.25, 0.6565]], "relaxed_in": "r²SCAN+rVV10", "starting_structure": "a calculated one from the Open Quantum Materials Database"}, "values": {"electron_phonon_coupling_lambda": null, "superconducting_temperature_K": null}, "ground_state": {"method": "r²SCAN+rVV10", "program": "dft", "energy_above_hull_meV_per_atom": 0, "magnetic_order": "antiferromagnetic"}, "notes_on_the_results": {"notes": ["No value is given. The ground state has moments, which a run in PBEsol didn't keep, and this calculation is of the crystal without them.", "The run for the linear response has 5.1 times as many states at the Fermi level as the ground state's, so its coupling could be that of another state. Relaxed again, its volume is 1.2% larger. The run's numbers follow all the same. They may be far off.", "The DFT code relaxed the crystal again in r²SCAN, where its volume is 1.2% larger. Linear response gave its harmonic phonons and their coupling to the electrons, on a mesh that stands for a supercell 12 Å wide. The electrons' smearing of 0.4 eV, with which the phonons were calculated, can hide a weak charge-density wave. For the sums over the Fermi surface, the phonons and their coupling were interpolated onto a much denser mesh.", "Coupling: λ = 0.65, with 1.07 states per eV per atom at r²SCAN's Fermi level. The density of states is averaged over much less than 0.1 eV, and a mean over that range differs from it. The phonons that couple have a logarithmic mean of 9.7 meV and a root mean square of 11.2 meV, so λ⟨ω²⟩ = 81 meV². That product goes inversely as the mass of the atoms that move, so it weighs light atoms most, and compares the strength of scattering only between crystals of like masses. The highest phonon is 23.9 meV.", "Phonons under 9.9 meV give half of λ. By wavevector, the 42% of the zone that couples most strongly gives half. The three lowest of the 48 branches give 9%. By the atoms that move, La gives 0.33, Ni gives 0.13 and Bi gives 0.18.", "Transition: the isotropic Eliashberg equations give 2.2 K with an assumed repulsion of μ* = 0.13 at the phonons' root mean square energy, 3.0 K with 0.10 and 1.4 K with 0.16. McMillan's formula gives 2.3 K, and Allen and Dynes's 2.4 K.", "The anisotropic equations, which let the gap vary over the Fermi surface as it can in a clean crystal, and follow the density of states away from the Fermi level, give 2.5 K. At a quarter of that temperature, the middle 90% of the states at the Fermi level have gaps of 0.28 to 0.46 meV, a spread of 47% of their mean.", "The coupling makes the electrons 1 + λ = 1.65 times as heavy, and with that their heat capacity over the temperature is γ = 16.66 mJ/(mol K²) per formula unit. The bands alone give a plasma energy of E = 1.6 eV and a Fermi speed of v = 0.16 × 10⁶ m/s, in the mean over directions. Without defects, the London penetration depth is then ħc√(1 + λ)/E = 161 nm. Mitrović's fit gives a superconducting gap of Δ = 0.333 meV for the isotropic transition, and so a coherence length of ħv/(πΔ(1 + λ)) = 61.1 nm.", "With an eighth of the points on the mesh for the Fermi surface, λ comes out 1% lower, and the transition within 0.1 K. The full mesh's density of states is within 3% of the converged one. The phonons' own mesh wasn't refined. At q = (0, 0, 0.5), q = (0, 0.5, 0.5), q = (0.5, 0, 0), q = (0.5, 0, 0.5), q = (0.5, 0.5, 0) and q = (0.5, 0.5, 0.5) in the reciprocal axes of the cell that is given, where a distortion would double the primitive cell, the phonons are merely interpolated, so an instability there could be missed.", "The Fermi level lies on a narrow peak, where the density of states is 39% above its mean over about 0.2 eV either way. The smeared phonons don't feel that peak, and scattering would wash it out, so λ may be too high. Spin fluctuations are left out, and if they are strong here they would lower the transition, or remove it. Spin–orbit coupling is left out, which may matter with Bi.", "The remaining notes are on the crystal's structure and ground state.", "Only some starts reach its moments, and DFT often gives such a metal moments that the real one lacks, so this one's may not be real."]}, "run_times": {"this_property": ["r²SCAN single point (16 atoms, 30 k-points): 28 s on 4 vCPUs (Intel Xeon).", "r²SCAN single point (16 atoms, 192 k-points): 33 s on 16 vCPUs (Intel Xeon).", "r²SCAN relaxation (16 atoms, 96 k-points, 5 steps): 27 s on 16 vCPUs (Intel Xeon).", "r²SCAN DFPT electron–phonon coupling with its ground state, Boltzmann resistivity and Eliashberg equations (16 atoms, 108 k-points, 4-point q-mesh, 2,048-point fine k- and q-mesh): 1.9 h on 60 vCPUs (Intel Xeon).", "Together these used 114 vCPU-hours."]}}